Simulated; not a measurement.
{"formula": "HfCrAl", "space_group": "Amm2", "property": "orbital make-up of the electronic states", "method": {"name": "r²SCAN, with Löwdin's projections of the states", "program": "our DFT code", "known_error": "In our tests on 61 crystals, our DFT code and VASP agreed within 0.05 eV on a centre and 1 point on a share nine times in ten, but another choice of orbitals often changes a share by 10 to 60% of itself, and typically moves a centre by 0.1 eV, or by 0.3 for an early metal's d and 0.7 for a metal's p."}, "notes": ["Our DFT code projects the states on free atoms' orbitals, made orthogonal by Löwdin's method, and our own script averages over energy, so counts and shares are approximate.", "A shell's centre is the mean energy of the middle 80% of its filled states, over all its element's atoms, and its marks are the means around their 10% and 90% points. Its count includes its share of the bonds, so a formally empty shell has one too.", "Energies are from the Fermi level, and states are counted down to −17 eV. A shell may have gaps between its marks, so its centre is a mean and needn't be a level. Weight in a distant band can pull a mark far out, and the centre too.", "Densities of states are of both spins, and are converged to about 5%, except beside narrow peaks and in dips. Those at the Fermi level are averaged over about 0.1 eV, so beside a steep edge they take in its tail.", "The rest of the states lies in shells that aren't named, such as most elements' outer s, or in no orbital, as between the atoms. Most metals' empty p shells aren't projected on, so their neighbours' counts and shares take in part of that weight.", "These states are calculated without spin–orbit coupling, which would split Hf 5d.", "The remaining notes are on the crystal's structure and ground state.", "r²SCAN puts the magnetic metals Cr, Fe and Co too low in energy beside many of their compounds, so one that has been made can seem unstable, most of all where that element is among its competing phases.", "r²SCAN can give a metal moments that are too large, or that the real one lacks, and can choose the wrong order.", "r²SCAN's large moments on Cr made several metals' volumes over 5% too large in our tests."], "structure": {"cell": {"a": 8.48, "b": 5.352, "c": 8.959}, "sites": [["Hf", "4c", 0.1791, 0, 0], ["Hf", "4c", 0.3085, 0, 0.3332], ["Cr", "2a", 0, 0, 0.4982], ["Cr", "2b", 0.5, 0, 0.8348], ["Cr", "4d", 0, 0.2405, 0.2619], ["Al", "4c", 0.2443, 0, 0.6709], ["Al", "4e", 0.5, 0.243, 0.0794]], "relaxed_in": "r²SCAN", "starting_structure": "a calculated one from the Materials Project"}, "values": {"filled_shells": {"Hf 5d": {"electrons_per_atom": 3.0, "centre_eV": -1.77, "lower_mark_eV": -4.5, "upper_mark_eV": -0.3}, "Cr 3d": {"electrons_per_atom": 5.0, "centre_eV": -1.91, "lower_mark_eV": -3.4, "upper_mark_eV": -0.6}, "Al 3p": {"electrons_per_atom": 2.4, "centre_eV": -3.08, "lower_mark_eV": -6.5, "upper_mark_eV": -0.8}}, "states_at_the_fermi_level_per_eV_per_atom": 0.66, "mean_states_per_eV_per_atom_in_ranges_from_the_fermi_level": {"−1.5 to 0 eV": 0.9, "−0.3 to 0 eV": 0.64, "0 to 0.3 eV": 0.61, "0 to 1.5 eV": 0.65}, "shares_at_the_fermi_level_percent": {"Hf 5d": 48, "Cr 3d": 29, "Al 3p": 11, "the rest": 11}, "states_at_the_fermi_level_per_eV_per_atom_of_its_element": {"Hf 5d": 0.94, "Cr 3d": 0.58, "Al 3p": 0.23}}, "ground_state": {"method": "r²SCAN", "program": "our DFT code", "energy_above_hull_meV_per_atom": 65, "magnetic_order": "ferrimagnetic"}, "notes_on_the_results": {"notes": ["Within 1.5 eV of the Fermi level the density of states, per eV and atom and averaged over about 0.1 eV, is highest (1.08) at −0.55 eV. Within 1.5 eV of the Fermi level it is lowest (0.50) at +1.30 eV."]}, "run_times": {"this_property": ["Our DFT code, r²SCAN single point with density of states (12 atoms, 320 k-points, 1,568-point k-mesh for the density of states, spin-polarised): 3.0 min on 16 vCPUs (AMD EPYC)."]}}